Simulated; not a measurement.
{"formula": "RbFeHfS3", "space_group": "P-1", "property": "magnetic ground state among collinear orders", "method": {"name": "r²SCAN", "program": "dft", "known_error": "On insulators without a U in our tests, it told rightly whether a magnet has a net moment or is an antiferromagnet in 124 of 135, missed measured ordered moments by 0.4 μB on average, and gave an order to 9 of 22 that really have none. Its competing phases and elements may have used any of our builds. Put on one zero, their energies agreed within 0.13 meV per atom in nine of ten, but about one magnetic run in fifty ended in another state."}, "notes": ["The moments are spins alone, and a site's is that within a sphere whose radius is about 0.4 of its atom's shortest bond.", "A label such as Fe2 counts that element's sites, in the structure's order.", "The values with spin–orbit coupling rest on a further run, with no atom moved and the spins started along c. All the others leave it out.", "r²SCAN's large moments can open a gap in a chalcogenide or pnictide of Fe, Co or Ni that is really a metal, as FeSe is, though a real gap may also be over twice as wide.", "r²SCAN puts the magnetic metals Cr, Fe and Co too low in energy beside many of their compounds, so this crystal's energy above the hull may be too high."], "caution": "Some of these results are doubtful; see the notes after them.", "structure": {"cell": {"a": 7.439, "b": 8.779, "c": 9.406, "alpha": 113.92, "beta": 90.35, "gamma": 90.2}, "sites": [["Rb", "2i", 0.1229, 0.2755, 0.2529], ["Rb", "2i", 0.3756, 0.7245, 0.7492], ["Fe", "2i", 0.1078, 0.4216, 0.9044], ["Fe", "2i", 0.3645, 0.5933, 0.1069], ["Hf", "2i", 0.1254, 0.8106, 0.3366], ["Hf", "2i", 0.3854, 0.1814, 0.6578], ["S", "2i", 0.1255, 0.7224, 0.042], ["S", "2i", 0.1276, 0.9748, 0.6432], ["S", "2i", 0.1299, 0.3738, 0.6427], ["S", "2i", 0.3733, 0.6254, 0.3644], ["S", "2i", 0.3742, 0.0297, 0.3561], ["S", "2i", 0.3742, 0.3005, 0.9545]], "relaxed_in": "r²SCAN", "starting_structure": "a calculated one from the Alexandria database"}, "values": {"magnetic_order": "antiferromagnetic", "kind_of_order_is_decided_in_this_method": true, "net_moment_μB_per_formula_unit": 0.0, "site_moments_μB": {"Fe2": [2.68, -2.68], "Fe1": [2.87, -2.87], "Hf2": [0.08, -0.08], "Hf1": [0.11, -0.11], "S6": [0.03, -0.03], "S1": [0.07, -0.07]}, "with_spin_orbit": {"sizes_of_spin_moments_μB": {"Fe": {"from": 2.68, "to": 2.87}}}, "without_it_on_the_same_k_points": {"sizes_of_spin_moments_μB": {"Fe": {"from": 2.68, "to": 2.87}}}, "list_of_orders_from_another_structure_or_filling": [{"order": "spins opposed in half of the Fe–Fe pairs at 2.65 Å, half at 8.27 Å and half at 8.44 Å", "energy_meV_per_magnetic_atom": -76}, {"order": "the ground state's order (spins opposed in 1/4 of the Fe–Fe pairs at 2.65 Å, 1/4 at 8.27 Å and 3/4 at 8.44 Å)", "energy_meV_per_magnetic_atom": -68}, {"order": "spins opposed in all of the Fe–Fe pairs at 2.65 Å, all at 8.27 Å and all at 8.44 Å", "energy_meV_per_magnetic_atom": -60}, {"order": "spins opposed in all of the Fe–Fe pairs at 2.65 Å, none at 8.27 Å and none at 8.44 Å", "energy_meV_per_magnetic_atom": -59}, {"order": "parallel spins", "energy_meV_per_magnetic_atom": 0}]}, "ground_state": {"method": "r²SCAN", "program": "dft", "energy_above_hull_meV_per_atom": 6}, "notes_on_the_results": {"notes": ["By their coarse meshes of k-points, the list's energies can be several meV off.", "The runs in the list of orders had another structure, spin state or filling of the orbitals than the ground state, so their energies don't measure the coupling of its spins.", "The crystal's relaxation began in space group P2_1/m with 12 atoms in the primitive cell, and didn't keep that symmetry.", "Spins are parallel out to 2.67 Å, and opposed in all of the Fe2–Fe2 pairs at 2.86 Å and in none of the Fe1–Fe2 pairs at 3.51 Å. The spins form (−1 1 1) layers 1.9 to 2.3 Å apart, two up and two down.", "This is the lowest state found from 18 collinear starts. The list's distances and energies, per Fe, are from rougher runs with fewer k-points, on one structure from earlier in the search, far from the final one. With the two compared states relaxed and with the full k-points, this state lies 41 meV per Fe below parallel spins. The order that is lowest in the list ends 51 meV per Fe above this one. It seems to lack the change of structure that this one has. So that difference may be no coupling of the spins, and the pattern of the opposed spins is in doubt. The list leaves out further states, from −1.5 up. In the list, the state at 0 is a metal.", "Parallel spins gain 21 meV per Fe by a distortion that changes the crystal's symmetry, to which an opposed order led, and the comparison allows for that."]}}